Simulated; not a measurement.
{"formula": "Sc4Mn2In3C3", "space_group": "C2/c", "property": "altermagnetism and spin splitting", "method": {"name": "r²SCAN", "program": "dft", "known_error": "Its classing of a given order agreed with a second analysis for all 137 antiferromagnets in our tests, so it is as sure as the calculated order and structure."}, "notes": ["The remaining notes are on the crystal's structure and ground state.", "r²SCAN can give a metal moments that are too large, or that the real one lacks, and can choose the wrong order."], "structure": {"cell": {"a": 9.721, "b": 5.614, "c": 14.917, "beta": 102.53}, "sites": [["Sc", "8f", 0.1118, 0.0798, 0.0837], ["Sc", "8f", 0.2201, 0.084, 0.4164], ["Mn", "8f", 0.0615, 0.4151, 0.9301], ["In", "4e", 0, 0.8885, 0.25], ["In", "8f", 0.153, 0.4293, 0.2491], ["C", "4c", 0.25, 0.25, 0], ["C", "8f", 0.08, 0.2599, 0.5]], "relaxed_in": "r²SCAN", "starting_structure": "a calculated one from the Open Quantum Materials Database"}, "values": {"is_altermagnet": false, "largest_spin_moment_within_a_sphere_μB": 2.99, "best_other_order_less_best_altermagnet_meV_per_magnetic_atom": -260}, "ground_state": {"method": "r²SCAN", "program": "dft", "energy_above_hull_meV_per_atom": 14, "magnetic_order": "antiferromagnetic"}, "notes_on_the_results": {"notes": ["In the calculated order, spins are opposed in all of the Mn–Mn pairs at 2.79 Å. The real crystal's pattern can be another.", "It isn't an altermagnet, since an inversion takes one spin's atoms to the other's, which makes the two spins' bands the same at every k-point. Of the orders that were searched, the best altermagnet lies 260 meV per Mn higher. That compares the best order of each sort on the structure and k-points of the search's rougher runs, and so leaves out what each gains by relaxing."]}}